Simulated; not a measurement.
{"formula": "Co3Ir", "space_group": "Cmmm", "property": "plasma frequency and Fermi velocity", "method": {"name": "r²SCAN", "program": "The DFT code and BoltzTraP2 26.3.1", "known_error": "In our tests on 28 metals, its plasma frequencies missed the measured ones by 13% in the median and were mostly too high, most of all in the magnets Fe and FeSn, at 1.7 and 2.6 times the measured."}, "notes": ["BoltzTraP2 interpolated the bands from 1720 irreducible k-points. The sums over the Fermi surface are at 300 K, without spin–orbit coupling. The plasma frequency is Drude's, unscreened. All electrons are taken to have one mean free path λ, which isn't calculated. Correlations that make electrons heavier are left out.", "These are the figures of the magnetic order that is given, and can change much with that order.", "The remaining notes are on the crystal's structure and ground state.", "r²SCAN puts the magnetic metals Cr, Fe and Co too low in energy beside many of their compounds, so one that has been made can seem unstable, most of all where that element is among its competing phases.", "The magnetic orders were compared without spin–orbit coupling, which is strong on Ir, and can change which is lowest.", "r²SCAN can give a metal moments that are too large, or that the real one lacks, and can choose the wrong order."], "caution": "The crystal's structure or ground state is in some doubt; see the notes after the results.", "values": {"plasma_frequency_eV": 6.4, "rms_fermi_velocity_1e5_m_per_s": 4.78, "resistivity_times_mean_free_path_1e-16_ohm_m2": 6.53, "lowest_plasma_frequency_eV": 6.14, "highest_plasma_frequency_eV": 6.81, "resistivity_times_mean_free_path_along_best_axis_1e-16_ohm_m2": 5.73, "resistivity_times_mean_free_path_along_worst_axis_1e-16_ohm_m2": 7.08, "spin_polarisation_of_current_percent": 7}, "structure": {"cell": {"a": 5.147, "b": 7.13, "c": 2.63}, "sites": [["Co", "2a", 0, 0, 0], ["Co", "4f", 0.25, 0.25, 0.5], ["Ir", "2b", 0.5, 0, 0]], "relaxed_in": "r²SCAN", "starting_structure": "a calculated one from the Alexandria database"}, "ground_state": {"method": "r²SCAN", "program": "dft", "energy_above_hull_meV_per_atom": 39, "magnetic_order": "ferromagnetic"}, "notes_on_the_results": {"notes": ["The plasma frequency is 6.81 eV along c, 6.23 along b and 6.14 along a, with a root mean square of 6.40.", "The resistivity times λ is 5.73 × 10⁻¹⁶ Ω m² along c, 6.94 along a and 7.08 along b, with a harmonic mean of 6.53.", "The mean plasma frequency is 4.68 eV for the majority spin and 4.36 eV for the minority spin, which add in squares. In these sums the two spins have 0.21 and 0.62 states per eV and atom, with root-mean-square velocities of 6.96 and 3.77 × 10⁵ m/s. With one relaxation time, the current's spin polarisation is 7%, in favour of the majority spin.", "The remaining notes are on the crystal's structure and ground state.", "Another structure of this formula, one built by analogy with a form of Mn₃Ir, in space group P6_3/mmc, lies 23 meV per atom below the crystal."]}, "run_times": {"this_property": ["r²SCAN single point with band energies, 7 runs (4 atoms, 4,394 k-points, spin-polarised): from 20 s (bands at 250 k-points) to 30 s (bands at 686 k-points) on 16 vCPUs (AMD EPYC), summing to 2.6 min.", "BoltzTraP2, band interpolation and Boltzmann transport, 3 runs (4 atoms, 12 bands): from 27 s (250 irreducible k-points) to 38 s (1,720 irreducible k-points) on 4 vCPUs (AMD EPYC), summing to 95 s.", "Together these used 48 vCPU-minutes."]}}